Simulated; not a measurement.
{"formula": "Al2SbP", "space_group": "I-42d", "property": "band gap", "method": {"name": "HSE06, without phonons or spin–orbit coupling, but for the values that name the coupling", "program": "dft", "known_error": "In our tests on 150 semiconductors to which it gave 1 to 4 eV, HSE06 missed the measured gap by 0.3 eV on average, and was up to about 1 eV too narrow in ionic ones."}, "notes": ["The change that spin–orbit coupling makes to the gap is from HSE06 made self-consistent with it.", "In our tests on 16 gaps under 4 eV, HSE06 with the coupling was 0.2 eV narrower than measured on average, and it can be 1 eV narrower in an ionic crystal."], "values": {"band_gap_eV": 1.79, "gap_type": "direct", "valence_top_at": "Γ", "conduction_bottom_at": "Γ", "least_direct_gap_eV": 1.79, "band_gap_with_spin_orbit_eV": 1.7, "least_direct_gap_with_spin_orbit_eV": 1.7}, "structure": {"cell": {"a": 5.815, "c": 11.538}, "sites": [["Al", "8d", 0.288, 0.25, 0.125], ["Sb", "4a", 0, 0, 0], ["P", "4b", 0, 0, 0.5]], "relaxed_in": "r²SCAN+rVV10", "starting_structure": "a calculated one from the Alexandria database"}, "ground_state": {"method": "r²SCAN+rVV10", "program": "dft", "energy_above_hull_meV_per_atom": 36, "band_gap_eV": 1.46, "band_gap_with_spin_orbit_eV": 1.37, "magnetic_order": "none"}, "run_times": {"this_property": ["HSE06 single point with band energies (8 atoms, 75 k-points, bands at 3 k-points): 51 s on 16 vCPUs (AMD EPYC).", "HSE06 single point (8 atoms, 16 k-points): 7 s on 16 vCPUs (AMD EPYC).", "HSE06+SOC single point (8 atoms, 16 k-points): 23 s on 16 vCPUs (AMD EPYC).", "Together these used 22 vCPU-minutes."]}}